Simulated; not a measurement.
{"formula": "LaRhSe3", "space_group": "Pnma", "property": "orbital make-up of the electronic states", "method": {"name": "r²SCAN, with Löwdin's projections of the states", "program": "our DFT code", "known_error": "In our tests on 61 crystals, our DFT code and VASP agreed within 0.05 eV on a centre and 1 point on a share nine times in ten, but another choice of orbitals often changes a share by 10 to 60% of itself, and typically moves a centre by 0.1 eV, or by 0.3 for an early metal's d and 0.7 for a metal's p."}, "notes": ["Our DFT code projects the states on free atoms' orbitals, made orthogonal by Löwdin's method, and our own script averages over energy, so counts and shares are approximate.", "A shell's centre is the mean energy of the middle 80% of its filled states, over all its element's atoms, and its marks are the means around their 10% and 90% points. Its count includes its share of the bonds, so a formally empty shell has one too.", "Energies are from the valence-band top, and states are counted down to −12 eV, or −17 for La 5d and Se 4p. A shell may have gaps between its marks, so its centre is a mean and needn't be a level. Weight in a distant band can pull a mark far out, and the centre too.", "The shares of the highest filled and the lowest empty state are means over any states that are degenerate with them. Those within 0.3 eV can differ, since a flatter band nearby can outweigh that state.", "The rest of the states lies in shells that aren't named, such as most elements' outer s, or in no orbital, as between the atoms. Most metals' empty p shells aren't projected on, so their neighbours' counts and shares take in part of that weight.", "The d shell of La is wide enough to take in part of the neighbours' states, so its weight in the filled states can be too high.", "The f shell of La is empty in the free atom, so its count is mixed in from other states, and its weight in the filled states depends much on the projection.", "r²SCAN puts the empty f levels of La too low, so their share of the lowest empty states can be too high.", "These states are calculated without spin–orbit coupling, which would split Se 4p."], "caution": "The crystal's structure or ground state is in some doubt; see the notes after the results.", "values": {"filled_shells": {"La 5d": {"electrons_per_atom": 1.8, "centre_eV": null, "lower_mark_eV": null, "upper_mark_eV": -1.6}, "La 4f": {"electrons_per_atom": 0.2, "centre_eV": -2.21, "lower_mark_eV": -4.2, "upper_mark_eV": -0.9}, "Rh 4d": {"electrons_per_atom": 8.0, "centre_eV": -2.79, "lower_mark_eV": -5.1, "upper_mark_eV": -1.1}, "Se 4p": {"electrons_per_atom": 4.4, "centre_eV": -3.42, "lower_mark_eV": -5.5, "upper_mark_eV": -1.2}}, "shares_within_0.3_eV_of_the_valence_band_top_percent": {"Se 4p": 77, "Rh 4d": 14, "La 5d": 3, "La 4f": 2, "the rest": 4}, "shares_within_0.3_eV_of_the_conduction_band_bottom_percent": {"Rh 4d": 40, "Se 4p": 29, "La 5d": 19, "La 4f": 4, "the rest": 9}, "shares_of_the_highest_filled_state_percent": {"Se 4p": 84, "La 5d": 8, "Rh 4d": 3, "La 4f": 2, "the rest": 4}, "shares_of_the_lowest_empty_state_percent": {"Rh 4d": 44, "Se 4p": 26, "La 5d": 19, "La 4f": 3, "the rest": 8}}, "structure": {"cell": {"a": 8.174, "b": 3.999, "c": 13.646}, "sites": [["La", "4c", 0.1051, 0.25, 0.1707], ["Rh", "4c", 0.329, 0.25, 0.951], ["Se", "4c", -0.0003, 0.25, 0.3994], ["Se", "4c", 0.1804, 0.25, 0.7884], ["Se", "4c", 0.3444, 0.25, 0.501]], "relaxed_in": "r²SCAN", "starting_structure": "a calculated one from the Open Quantum Materials Database"}, "ground_state": {"method": "r²SCAN", "program": "our DFT code", "energy_above_hull_meV_per_atom": 4, "magnetic_order": "none"}, "notes_on_the_results": {"notes": ["Part of La 5d lies far down, among the s bands, which pull its lower mark down to −12.0 eV, and can pull its centre too, which comes out at −4.12 eV, so neither is given as a value.", "The remaining notes are on the crystal's structure and ground state.", "In r²SCAN, a gap as narrow as this crystal's is often half the real one, or less."]}, "run_times": {"this_property": ["Our DFT code, r²SCAN single point with density of states (20 atoms, 96 k-points, 392-point k-mesh for the density of states): 71 s on 16 vCPUs (AMD EPYC)."]}}